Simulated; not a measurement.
{"material": "amorphous Mg₄₄Si₃₈Al₁₈ oxide", "family": "silicate, aluminate and oxynitride glasses", "design": {"Al": 18, "Mg": 44, "Sr": 0, "La": 0, "Y": 0, "Sc": 0, "Ta": 0, "Ti": 0, "nitrogen": 0}, "nominal_atomic_percent": {"Mg": 17.81, "Si": 15.38, "Al": 7.29, "O": 59.51}, "method": "A learned potential (a NEP fitted to r²SCAN) cooled 16 melts of about 399 atoms from 3756 K at 7 K/ps in LAMMPS. Anions were kept from pairing in the melts, and any percentage of N in the name is of the anions. The densities and neighbours are the potential's, at 300 K, over the 16 that stayed amorphous. The mean coordination counts the anions around a cation, which lie within 2.4 Å of Al, 2.7 Å of Mg and 2.1 Å of Si. The neighbours are counted in the same way. The rest are means over small cells, which the potential quenched faster. r²SCAN in the DFT code relaxed the atoms without spin, in a cell whose volume the potential had set, and HSE06 was run on the result. A gap lies between a cell's highest filled and lowest empty levels at Γ, so tail and defect states count. The formation energy is from the elements' crystals and O₂ and N₂ molecules, with no correction. The quench is many orders of magnitude faster than any real melt's, and the glass has no hydrogen or pores, so a deposited film may be denser or lighter. This composition may crystallise or unmix when it is really melted.", "check_against_measurements": {"summary": "This method's density was compared with 56 measurements on bulk silicate, aluminate and oxynitride glasses, of which 23 were new after the potential's last refit. It was 4% low on average and 11% low at worst, in the only glass with Ta, and a change between two glasses was off by 3.7% (root mean square). Only one glass had Ti, and every one with nitrogen also had Mg, Sr, Sc, Y or La. The number density is the same quantity over the known mean mass, so it has the same errors. No deposited film was compared, and nor was any gap, formation energy or coordination number.", "properties": {"density": {"bar": "met", "least_change_taken_as_resolved": "8%"}, "number density": {"bar": "met", "least_change_taken_as_resolved": "8%"}}}, "density_g_per_cm3": {"mean": 2.678, "standard_error": 0.008}, "atoms_per_nm3": {"mean": 80.083, "standard_error": 0.232}, "mean_coordination": {"mean": 4.395, "standard_error": 0.015}, "formation_energy_ev_per_atom": {"mean": -2.959, "standard_error": 0.005}, "r2scan_gap_ev": {"mean": 4.188, "standard_error": 0.051}, "hse06_gap_ev": {"mean": 5.274, "standard_error": 0.051}, "each_glass_density_g_per_cm3": [2.616, 2.699, 2.692, 2.679, 2.637, 2.658, 2.675, 2.686, 2.68, 2.682, 2.682, 2.681, 2.703, 2.759, 2.666, 2.654], "neighbours": {"Al": {"O": {"number": 4.159, "distance_angstrom": 1.788}}, "Mg": {"O": {"number": 4.83, "distance_angstrom": 2.091}}, "Si": {"O": {"number": 4.004, "distance_angstrom": 1.636}}}, "small_cells": {"asked": 6, "relaxed": 6, "with_hse06": 6, "whose_relaxation_ended_early": 0, "with_crystalline_order": 0}, "run_times": ["a learned potential's quench at 7 K/ps in LAMMPS, 4 melts to a run, 4 runs (398 to 400 atoms): 3,929 to 5,054 s each on 4 vCPUs (AMD EPYC).", "a learned potential's quench of 6 small cells in LAMMPS (79 atoms): 212 s on 4 vCPUs (AMD EPYC).", "r²SCAN relaxation, 6 runs (79 atoms): 21 to 43 s each on 16 vCPUs (AMD EPYC, Intel Xeon).", "r²SCAN single point, 6 runs (79 atoms): 6 to 16 s each on 16 vCPUs (AMD EPYC, Intel Xeon).", "HSE06 single point, 6 runs (79 atoms): 13 to 37 s each on 16 vCPUs (AMD EPYC, Intel Xeon)."]}